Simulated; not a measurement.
{"property": "capture of carriers at a defect's level", "host": "wurtzite GaN", "formula": "GaN", "space_group": "P6_3mc", "defect": "P on a site of N next to an interstitial N", "symbol": "P_N–N_i", "level": "(+1/0)", "method": "Every value is calculated by DFT, and not measured, in our plane-wave PAW DFT code. Each is under its method's name: the screened hybrid HSE06; DD-r²SCAN, which is r²SCAN with a share of 1/ε∞ = 0.184 of unscreened exact exchange; the middle-range hybrid HISS; or plain r²SCAN, whose gap is too narrow. The cell has 156 sites, on r²SCAN's lattice, with one mean-value k-point and smooth cutoffs centred on 480 eV (HSE06 and HISS) and 510 eV (DD-r²SCAN and r²SCAN). Each charge's start came from a search of many sites, shapes and spins in r²SCAN and HSE06, on an earlier build, or from further HSE06 relaxations that bettered it. HSE06 relaxed those starts. To find two states that a downhill path joins, one charge's structure is then given the other charge and relaxed. Each method relaxed both states at those spins, and followed each along the line through the minima, with closed shells kept unpolarised. Lower electronic states were searched for at both minima's structures, and not at the other points. The points take a looser SCF tolerance than the default, which moved a test's energy by under 0.2 meV. Where the carrier leaves its orbital on the defect, the difference of the two curves is extended as a straight line. Levels have Kumagai and Oba's correction (Phys. Rev. B 89, 195205), and count from that method's own band edges. The ions beyond the cell are added, as a second vibration that a point charge displaces, to the relaxation energies, Huang–Rhys factors, light, barriers and cross-sections. Cross-sections follow Alkauskas, Yan and Van de Walle (Phys. Rev. B 90, 075202), on each method's anharmonic curves. All take HSE06's electron–phonon coupling with the bands within 26 meV of the edge, uncorrected for the cell's charge, and a point charge's Sommerfeld factor at HSE06's harmonic mean mass. That analysis is by our own code. There is no spin–orbit coupling, dispersion term, vibrational entropy or narrowing of the gap by vibrations.", "lab_check": {"result": "This kind missed most of the marks that were set before it was compared with measurements. Only its levels passed. The figures are HSE06's, mostly for Si, Ge and GaN, and no gate oxide or silicon nitride was checked.", "levels": "Passed in HSE06 and DD-r²SCAN, and missed in the other two. 55 of 57 were found, and missed by 0.13 eV on average (10% of the gap), and by up to 0.67. DD-r²SCAN's missed by 0.13, HISS's by 0.18 and r²SCAN's by 0.28. Differences within a host missed by 0.14 eV, which is 90% of their mean size, though those over 0.2 eV had the right sign in 93% of pairs. The only three in oxides (Ga₂O₃ and ZnO) were all about 0.4 eV too shallow (34 to 71% of their depth). HSE06's gaps of GaN and AlN are 8% too narrow, and the other hybrids' 5 to 16% too wide. Oxides' gaps may be further off.", "relaxation_energies": "Missed. 20 were too large by 0.17 eV on average (53% of the measured mean), as an offset and not a factor, and the other hybrids' were larger still. In GaN about 0.07 eV of that comes from how the measured ones are defined. Changes within a host were good to 28%, and those over 0.1 eV had the right sign in 96% of pairs. Ten phonon energies were 37% too low, largely as they leave out the ions beyond the cell.", "light": "Missed. All 16 energies were too low, by 0.45 eV on average (17%; DD-r²SCAN's missed by 12% and HISS's by 11%) and by up to 1.3 in ZnO, though changes over 0.2 eV within a host all had the right sign. Ten widths in GaN were within 11% on average, but their order was unreliable.", "cross_sections": "Missed badly. 30 of 44 got a value. The 16 that release under three times their relaxation energy were off by a median factor of 10, and by up to 10⁵. The other 14 were off by a median factor of about 6,000, and by up to 10¹⁰ or more, nearly all too low, as were all 7 at attractive centres.", "barriers": "Missed. The cross-sections' own had a value for only 11, which missed by 0.02 eV on average, or as much as their size. Of the 16 classical barriers on the curves, 8 were under 0.1 eV, and the rest were 0.12 to 2.3 eV. So a high barrier or a small cross-section here doesn't show that the real capture is slow."}, "known_error": "A random sample, of 69 levels of 25 defects, was repeated in HSE06 in a cell about twice as large, at one k-point. In gaps over 2 eV the levels moved by 0.3% of the gap on average, the relaxation energies by 1.5% of their mean and the barriers by 5% of theirs. In narrower gaps those were 1.3%, 7% and 27%, the last mostly in a few cases. Cross-sections typically moved under twofold, but at worst by over 10⁵ (in Ge). By the later, fuller set of those repeats, about one in nine distances between the minima, and one in seven Huang–Rhys factors, moved by 10% or more. Searching 26 crossings in all coordinates changed their barriers by about 20% of their mean, and lowered 5 by over 0.1 eV. In a small cell, VASP's HSE06 repeated 172 sums of the two relaxation energies to 0.3% of their mean in the wider gaps, and to 0.5% in the narrower. In one more it ended in another electronic state, and was 55% higher. A barrier that rests on an extended curve is rough. Searching 61 defects again, with three times the random moves, found a lower state at 7 of their 183 stable charges (4%).", "definitions": "Q is the mass-weighted distance along the straight line from the higher charge's minimum (x = 0) to the lower's (x = 1). A charge's relaxation energy is its energy at the other's structure above its own minimum. Its phonon energy is from the cell's curvature along Q about that minimum, and its Huang–Rhys factor counts the phonons in its relaxation. A barrier on the curves is the least classical energy at which the two states meet, with the carrier at its band's edge. Tunnelling or a crossing off the line can make a real activation energy far lower, and a repulsive centre's field adds to it. Marcus's is (released − λ)²/4λ, for the mean relaxation energy λ, where the two are within twofold. A capture is inverted if it releases more than the final charge's relaxation energy. Light's energies are vertical ones, between the level and that band's edge. They're given where they lie in the gap and both charges keep the carrier on the defect, and don't show that it glows. A width is at half height, for a Gaussian. It takes one vibration along the line for all those in the cell, and so is narrower than they would give wherever soft and stiff ones both take part. A cross-section is for direct capture by many phonons alone, into one final structure, and is the coefficient over √(3kT/m), with the density-of-states mass. It leaves out capture through excited or hydrogen-like states, other vibrations, Auger capture and light, so a real one can be far larger. The carrier is taken to be in its band, though many oxides trap holes by themselves. A host's atom between the sites, with an empty site beside it, has sometimes just swung aside by about 1 Å, with its bonds whole. A small v is a vacancy.", "notes_with_values_in_HSE06_unless_they_name_another_method": ["Some of these results are doubtful; see the notes after them."], "band_gap_eV": {"HSE06": 3.21, "DD-r²SCAN": 3.69, "HISS": 4.06, "r²SCAN": 2.36}, "level_above_valence_band_eV": {"HSE06": 1.54, "DD-r²SCAN": 1.81, "HISS": 1.92, "r²SCAN": 1.04}, "distance_between_the_minima_u½Å": {"HSE06": 2.75, "DD-r²SCAN": 2.79, "HISS": 2.83, "r²SCAN": 2.68}, "longest_move_of_an_atom_Å": {"HSE06": 0.28, "DD-r²SCAN": 0.3, "HISS": 0.3, "r²SCAN": 0.28}, "part_of_each_relaxation_energy_from_ions_beyond_the_cell_eV": 0.14, "states": [{"charge": 1, "net_spin_μB": 2, "structure_in_HSE06": "One P lies on a 4-fold site of N, with 4 Ga at 2.21 to 2.23 Å. One N lies 0.63 Å from a 4-fold site of N, with 1 N at 1.25 Å and 2 Ga at 1.98 Å. Those two atoms are 4.79 Å apart. Of the host's other atoms, these have drawn apart: N–Ga from 1.95 to 2.70 Å and N–Ga from 1.95 to 2.69 Å.", "relaxation_energy_eV": {"HSE06": 0.94, "DD-r²SCAN": 0.99, "HISS": 1.12, "r²SCAN": 0.76}, "phonon_energy_meV": {"HSE06": 30, "DD-r²SCAN": 30, "HISS": 31, "r²SCAN": 28}, "Huang_Rhys_factor": {"HSE06": 28.0, "DD-r²SCAN": 30.0, "HISS": 33.0, "r²SCAN": 23.0}}, {"charge": 0, "net_spin_μB": 1, "structure_in_HSE06": "One P lies on a 4-fold site of N, with 4 Ga at 2.21 to 2.31 Å. One N lies 0.75 Å from a 4-fold site of N, with 1 N at 1.34 Å and 3 Ga at 1.93 to 2.10 Å. Those two atoms are 4.39 Å apart. Of the host's other atoms, these have drawn apart: N–Ga from 1.95 to 2.66 Å and N–Ga from 1.95 to 2.65 Å.", "relaxation_energy_eV": {"HSE06": 1.08, "DD-r²SCAN": 1.11, "HISS": 1.17, "r²SCAN": 1.0}, "phonon_energy_meV": {"HSE06": 39, "DD-r²SCAN": 39, "HISS": 39, "r²SCAN": 38}, "Huang_Rhys_factor": {"HSE06": 26.0, "DD-r²SCAN": 26.0, "HISS": 28.0, "r²SCAN": 24.0}}], "electron_capture": {"reaction": "P_N–N_i(+1) + e⁻ → P_N–N_i(0)", "centre": "attractive", "energy_released_eV": {"HSE06": 1.67, "DD-r²SCAN": 1.88, "HISS": 2.14, "r²SCAN": 1.32}, "barrier_on_the_curves_eV": {"r²SCAN": 0.03}, "Marcus's_barrier_eV": {"HSE06": 0.11, "DD-r²SCAN": 0.17, "HISS": 0.22, "r²SCAN": 0.06}, "emitted_light_eV": {"HSE06": 0.59, "DD-r²SCAN": 0.77, "HISS": 0.97, "r²SCAN": 0.32}, "its_width_at_0_K_eV": {"HSE06": 0.45, "DD-r²SCAN": 0.45, "HISS": 0.46}, "absorbed_light_that_frees_the_carrier_eV": {"HSE06": 2.61, "DD-r²SCAN": 2.87, "HISS": 3.26, "r²SCAN": 2.08}, "doubts_on_the_cross_section": "An attractive centre often captures much faster through its hydrogen-like states.", "direct_multiphonon_cross_section_at_300_K_cm²": {"HSE06": 1.9e-16, "DD-r²SCAN": 2.9e-17, "HISS": 2.6e-18, "r²SCAN": 1.1e-15}, "its_range_among_the_hybrids_in_decades": 1.9, "in_HSE06": {"coupling_eV_per_u½Å": 0.006, "coupling_taken_at": "P_N–N_i(0)", "Sommerfeld_factor_at_300_K": 7.4, "coefficient_at_300_K_cm³_per_s": 5.1e-09, "cross_section_cm²": {"150 K": 1.7e-16, "450 K": 2.3e-16}, "its_activation_energy_near_300_K_eV": 0.01}}, "hole_capture": {"reaction": "P_N–N_i(0) + h⁺ → P_N–N_i(+1)", "centre": "neutral", "energy_released_eV": {"HSE06": 1.54, "DD-r²SCAN": 1.81, "HISS": 1.92, "r²SCAN": 1.04}, "barrier_rests_on_an_extended_curve_in": "HSE06, DD-r²SCAN and HISS", "barrier_on_the_curves_eV": {"r²SCAN": 0.06}, "Marcus's_barrier_eV": {"HSE06": 0.07, "DD-r²SCAN": 0.14, "HISS": 0.13, "r²SCAN": 0.01}, "emitted_light_eV": {"HSE06": 0.61, "DD-r²SCAN": 0.82, "HISS": 0.8, "r²SCAN": 0.28}, "its_width_at_0_K_eV": {"HSE06": 0.4, "DD-r²SCAN": 0.41, "HISS": 0.46}, "absorbed_light_that_frees_the_carrier_eV": {"HSE06": 2.63, "DD-r²SCAN": 2.92, "HISS": 3.09, "r²SCAN": 2.04}, "doubts_on_the_cross_section": "With the coupling at P_N–N_i(0) instead, HSE06 gives 9.4e-17 cm².", "direct_multiphonon_cross_section_at_300_K_cm²": {"HSE06": 2.1e-18, "DD-r²SCAN": 1.6e-19, "HISS": 5.6e-19, "r²SCAN": 3.1e-17}, "its_range_among_the_hybrids_in_decades": 1.1, "in_HSE06": {"coupling_eV_per_u½Å": 0.002, "coupling_taken_at": "P_N–N_i(+1)", "Sommerfeld_factor_at_300_K": 1.0, "coefficient_at_300_K_cm³_per_s": 2.1e-11, "cross_section_cm²": {"150 K": 1.7e-18, "450 K": 3.1e-18}, "its_activation_energy_near_300_K_eV": 0.02}}, "agreement_between_methods": {"the_level_lies": {"in the gap's lower half": "HSE06, DD-r²SCAN, HISS and r²SCAN"}, "the_lower_barrier_on_the_curves_is": {"the electron's": "HSE06 and DD-r²SCAN", "the hole's": "HISS", "neither, within 0.05 eV or both too high": "r²SCAN"}, "the_electron's_capture_is": {"inverted": "HSE06, DD-r²SCAN, HISS and r²SCAN"}, "the_hole's_capture_is": {"inverted": "HSE06, DD-r²SCAN, HISS and r²SCAN"}, "range_of_λ_among_the_hybrids_as_percent_of_its_mean": 13}, "atoms_in_HSE06": {"orbital_that_takes_the_carrier": "By Löwdin's projections at x = 0.5 and one k-point, which can make like atoms differ, it has 45% on N1 (mostly p) and 19% on N2 (mostly p), and 3% on the half of the atoms that is furthest from the defect.", "bonds_and_near_distances_that_change_most_Å_from_+1_to_0": ["Ga6–N1 2.586 → 2.101", "Ga6–P1 2.226 → 2.311", "N2–N1 1.254 → 1.338", "N2–Ga8 1.964 → 1.893", "Ga7–N2 1.968 → 1.904", "Ga1–N1 1.981 → 1.933"], "columns": "atom | place at x = 0, in Å from the defect's middle | move to x = 1, in Å | moments at x = 0 and 1, in μB | Bader charges likewise", "nearest_atoms": ["N1 | 0.23 -0.12 -2.38 | -0.08 0.05 0.27 | 0.69 0.20 | -0.71 -1.04", "P1 | -0.23 0.12 2.38 | 0.00 0.00 -0.12 | 0.00 0.00 | -1.13 -1.13", "N2 | -0.66 0.38 -3.12 | -0.03 0.01 0.06 | 0.74 0.53 | -0.67 -0.81", "Ga1 | 1.69 1.16 -2.03 | -0.03 -0.05 -0.01 | 0.06 0.04 | 1.69 1.69", "Ga2 | -0.16 -2.04 -2.04 | 0.03 0.05 -0.01 | 0.06 0.04 | 1.69 1.69", "Ga3 | -2.01 1.16 3.16 | 0.03 -0.02 -0.02 | 0.00 0.00 | 1.52 1.50", "Ga4 | 1.56 1.16 3.16 | -0.03 -0.01 -0.02 | 0.00 0.00 | 1.52 1.51", "Ga5 | -0.23 -1.94 3.17 | 0.00 0.03 -0.03 | 0.00 0.00 | 1.52 1.51", "Ga6 | -0.20 0.12 0.16 | 0.00 0.00 -0.21 | 0.02 0.00 | 1.55 1.62", "Ga7 | -0.29 0.17 -5.04 | 0.01 0.00 0.14 | 0.07 0.03 | 1.71 1.70", "Ga8 | -2.13 1.22 -2.13 | 0.00 0.00 -0.03 | 0.07 0.02 | 1.69 1.69", "N3 | -0.22 -1.81 -0.16 | 0.00 -0.07 0.01 | 0.03 0.02 | -1.67 -1.68"]}, "curves_in_HSE06": {"columns": "x | Q in u½Å | the cell's energy in eV above its own minimum, of P_N–N_i(+1) | of P_N–N_i(0). Brackets mark a point that the curve leaves out, as one charge's electrons are changing their state there or before it, and a dash one that wasn't obtained.", "points": ["-1.93 | -5.33 | 2.587 | –", "-1.39 | -3.82 | 1.384 | (3.566)", "-0.89 | -2.44 | 0.587 | 2.660", "-0.42 | -1.15 | 0.134 | 1.684", "0.00 | 0.00 | 0.000 | 0.940", "0.25 | 0.69 | 0.050 | 0.570", "0.50 | 1.38 | 0.202 | 0.275", "0.75 | 2.07 | 0.454 | 0.075", "1.00 | 2.75 | 0.792 | 0.000", "1.35 | 3.71 | (1.302) | 0.193", "1.60 | 4.40 | (1.786) | 0.652", "1.83 | 5.04 | – | 1.463", "2.04 | 5.61 | – | 2.677"]}, "host_crystal": {"primitive_cell_Å": ["3.1839 0.0000 0.0000", "-1.5920 2.7574 0.0000", "0.0000 0.0000 5.1846"], "supercell_matrix": [[3, -1, 1], [-2, -3, 2], [1, -2, -2]], "nearest_image_Å": 12.6, "means_over_directions_in_r²SCAN": {"optical_permittivity": 5.43, "static_permittivity": 9.95, "mean_longitudinal_optical_phonon_meV": 91}, "masses_of_one_band_and_valley_in_HSE06": {"electron": {"density_of_states": 0.2, "harmonic_mean": 0.2}, "hole": {"density_of_states": 1.4, "harmonic_mean": 0.51}}}, "notes_on_the_results": {"notes_with_values_in_HSE06_unless_they_name_another_method": ["This P_N–N_i(+1) lies 0.09 eV above the lowest that was found at that charge, and so is metastable. The level between the two charges' lowest states is at 1.63 eV from the valence band's edge.", "At the charge +1 the two parts aren't bonded to each other, but lie on opposite sides of one Ga.", "At the charge 0 the two parts aren't bonded to each other, but lie on opposite sides of one Ga."]}, "run_times": ["HSE06 relaxation and search for lower electronic states in our DFT code, 4 runs (157 atoms): 20 to 28 s each on one H100.", "HSE06 in our DFT code: both charges' relaxations, the points of both curves, and the searches for lower electronic states (157 atoms): 257 s on one H100.", "HSE06 relaxation of the perfect supercell, and band edges in the primitive cell, in our DFT code (156 atoms): 19 s on one H200.", "HSE06 electron–phonon couplings with the band edges in our DFT code (157 atoms): 151 s on one H100.", "DD-r²SCAN in our DFT code: both charges' relaxations, the points of both curves, and the searches for lower electronic states (157 atoms): 226 s on one H100.", "DD-r²SCAN relaxation of the perfect supercell, and band edges in the primitive cell, in our DFT code (156 atoms): 17 s on one H200.", "HISS in our DFT code: both charges' relaxations, the points of both curves, and the searches for lower electronic states (157 atoms): 242 s on one H100.", "HISS relaxation of the perfect supercell, and band edges in the primitive cell, in our DFT code (156 atoms): 28 s on one H200.", "r²SCAN in our DFT code: both charges' relaxations, the points of both curves, and the searches for lower electronic states (157 atoms): 1,166 s on 32 vCPUs (AMD EPYC 9755).", "r²SCAN relaxation of the perfect supercell, and band edges in the primitive cell, in our DFT code (156 atoms): 12 s on one H200."]}